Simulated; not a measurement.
{"property": "migration barrier of a dopant or an impurity", "host": "BeO", "host_structure": "wurtzite", "guest": "Ni", "defect": "interstitial Ni", "charge": 0, "unpaired_electrons": 0, "choice_of_charge": "A rough first look in r²SCAN tried the charges +2, +1 and 0. This one was taken as the lowest of those over part of the gap. It needn't be the stable one at a given Fermi level.", "definition": "The highest point of the lowest path that was found on which the guest can travel without end in at least one direction, counted from the defect's lowest form (a form is a relaxed local minimum), at a fixed charge and spin. As for diffusion in equilibrium, the path needn't pass through that form, though a guest that starts there has to get out of it first. The guest may take a host atom's site while that atom stays beside it (within 3.3 Å for the lowest form, unless the path has a lower one, and about 4.6 Å on the way, or 0.3 Å more in the larger cell). It leaves out the energy to form the defect, and any trapping at others.", "method": "Plane-wave PAW DFT in our DFT code, on the host's r²SCAN lattice, with the supercell fixed and all atoms free. Forms were relaxed from many starts and joined by climbing-image elastic bands, in r²SCAN at 420 eV, in 144 sites with one mean-value k-point. The search then went on from its low forms and hops in 432 sites with the Γ point. In all it took 92 relaxations and 69 bands in r²SCAN. r²SCAN's barrier is from single points on the deciding structures, at 520 eV with one mean-value k-point. HSE06's adds to each of those the change from r²SCAN to HSE06 in the 144-site cell, where both relaxed the forms and the bands. HSE06 had no search of its own. The barrier has no spin polarisation. Single points at 420 eV, with the searches' k-points, then tested the lowest form and the highest saddle against r²SCAN's triplet and, if that lay under 2.5 eV above, against a start with opposite spins. Warnings about magnetism can come from those. There is no zero-point, thermal, spin–orbit or added dispersion term.", "known_errors": "Against measured barriers of interstitials, r²SCAN missed 13 in covalent semiconductors, mostly silicon, by 0.11 eV on average (at worst 0.75 too low); 5 of H, Li and He in TiO₂, SnO₂ and In₂O₃ by 0.42 eV on average (at worst 1.15 too low); and 10 loosely measured ones, most in nitrides, by 0.43 eV on average (at worst 1.15 too low). HSE06 did about as well. None was of a halogen or in HfO₂, ZrO₂ or Al₂O₃, and a measured barrier can include trapping or be along a harder direction. The search can miss a lower form or path. A second one, with other random starts and twice the effort, moved 3 of 97 barriers by over 0.1 eV. VASP, on the same structures, came within 0.02 eV of 18 r²SCAN barriers of closed-shell defects in hosts with a gap, on average, and 0.11 at worst.", "migration_barrier_eV": {"r2SCAN": 0.45, "HSE06": 0.43}, "r2SCAN_barrier_is_for_travel": "within the (0 0 1) plane", "directions": {"about": "These are r²SCAN's as relaxed, and those by extent count from form A. Directions and planes are in the conventional cell, and stand for their equivalents, which together may span more dimensions than one path does. All but the lowest had a lighter search, and so are upper bounds.", "r2SCAN_barriers_by_extent_of_travel_eV": {"within the (0 0 1) plane": 0.45, "in all three dimensions": 1.39}}, "path": {"about": "Structures and energies here are r²SCAN's as relaxed, before the final single points, and energies count from form A. A letter stands for all of a form's copies by symmetry, and a hop may be taken either way. Up to five of the lowest forms are listed, with those on the path. Other atoms than those named may lie well off their sites.", "forms": {"A": {"r2SCAN_energy_eV": 0.0, "is": "Ni between the sites. Nearest to the guest are 2 O at 1.76 Å, 1 Be at 1.81 Å, 4 Be at 2.10 to 2.20 Å and 1 O at 2.15 Å."}, "B": {"r2SCAN_energy_eV": 0.09, "is": "Ni 0.9 Å from a site of Be, with a displaced Be atom 1.8 Å from it. Nearest to the guest are 2 O at 1.75 to 1.77 Å, 1 Be at 1.82 Å and 2 Be at 2.06 to 2.18 Å."}, "C": {"r2SCAN_energy_eV": 0.23, "is": "Ni between the sites. Nearest to the guest are 2 O at 1.77 to 1.78 Å, 3 Be at 1.83 to 2.11 Å and 1 O at 2.14 Å."}, "D": {"r2SCAN_energy_eV": 0.7, "is": "Ni 0.6 Å from a site of Be, with a displaced Be atom 1.9 Å from it. Nearest to the guest are 2 O at 1.82 Å, 1 Be at 1.88 Å and 1 O at 2.10 Å."}}, "hops": [{"hop": 1, "between": ["A", "C"], "largest_moves": "Ni by 1.1 Å", "r2SCAN_energies_along_it_eV": [0.0, 0.22, 0.45, 0.31, 0.23], "is_the_highest": true}, {"hop": 2, "between": ["A", "A"], "largest_moves": "Ni by 0.8 Å and O by 0.7 Å", "r2SCAN_energies_along_it_eV": [0.0, 0.19, 0.32, 0.19, 0.0]}], "a_sequence_of_hops_that_repeats": [1, 1, 2], "at_the_highest_saddle": "Nearest to the guest are 3 O at 1.77 to 2.01 Å and 3 Be at 1.84 to 2.12 Å."}, "r2SCAN_as_relaxed_by_sites_in_the_supercell_eV": {"144": 0.43, "432": 0.46, "144, for the larger cell's form and saddle": 0.43}, "structures": {"about": "The cells are the host's r²SCAN ones. The atoms are those within 4.5 Å of the guest, in Å from it, as r²SCAN relaxed them. The saddle needn't lie beside the lowest form.", "space_group": "P6_3mc (186)", "conventional_cell_ang": [[2.69, 0.0, 0.0], [-1.345, 2.33, 0.0], [0.0, 0.0, 4.37]], "supercell_ang": [[0.0, 13.979, 0.0], [-12.106, 6.99, 0.0], [0.0, 0.0, 17.479]], "lowest_form": ["Ni 0.00 0.00 0.00", "O 0.79 1.58 -0.04", "O -0.97 -1.47 -0.04", "Be -1.35 0.78 0.92", "Be 1.91 0.59 0.64", "Be 0.44 -1.95 0.64", "O 1.86 -1.07 0.03", "Be 0.49 1.37 -1.65", "Be -0.94 -1.11 -1.65", "O -0.94 0.54 -2.16", "Be 1.80 -1.04 -1.62", "O -1.02 0.59 2.41", "O -2.45 1.41 0.10", "O 1.81 0.52 -2.16", "O 0.45 -1.83 -2.16", "O 1.79 0.54 2.27", "O 0.42 -1.82 2.27", "Be 0.49 2.96 0.60", "Be -2.32 -1.90 0.60", "Be -2.27 1.31 -1.59", "Be 0.43 1.33 2.80", "Be -0.94 -1.04 2.80", "Be 1.77 -1.02 2.78", "O 3.23 1.32 0.07", "O 0.47 -3.46 0.07", "O 0.43 2.91 -2.16", "O -2.30 -1.83 -2.16", "O 0.42 2.88 2.26", "O -2.28 -1.80 2.26", "Be 3.16 -1.82 0.60", "Be 3.14 1.31 -1.59", "Be 0.44 -3.38 -1.59", "O -0.92 3.65 0.07", "O -3.62 -1.02 0.07", "Be -3.72 0.53 0.61", "Be -2.32 2.95 0.61", "Be -0.92 0.53 -3.79", "Be -2.36 1.36 2.91", "Be -0.92 3.65 -1.59", "Be -3.62 -1.03 -1.59", "O 1.83 3.73 0.07", "O -2.32 -3.45 0.07", "O 3.14 -1.81 -2.14", "O -2.27 2.87 -2.12", "O -3.62 0.53 -2.12", "Be 1.78 0.53 -3.79", "Be 0.44 -1.81 -3.79", "O 3.12 -1.80 2.25", "Be 3.14 2.89 0.59", "Be -0.93 -4.16 0.59", "O -2.29 2.88 2.28", "O -3.64 0.54 2.28", "Be 1.78 3.66 -1.59", "Be -2.28 -3.38 -1.59", "Be 3.13 1.32 2.80", "Be 0.42 -3.37 2.80"], "highest_saddle": ["Ni 0.00 0.00 0.00", "O 1.69 0.20 0.48", "Be -0.54 -1.13 1.34", "O -1.78 -0.10 0.58", "Be 1.60 0.15 -1.08", "O -0.45 -0.94 -1.72", "Be -1.72 -0.09 -1.23", "Be 1.21 1.57 1.13", "O -0.22 2.33 0.56", "Be -1.57 1.48 1.11", "Be -0.22 2.27 -1.09", "O 1.19 1.57 -1.67", "O -0.30 -2.52 0.62", "Be -0.28 -2.40 -1.09", "O -1.60 1.49 -1.65", "Be 2.63 -0.84 1.12", "O -0.27 -0.91 2.85", "O 2.59 -0.86 -1.67", "O 1.13 1.49 2.76", "Be -3.04 -0.88 1.12", "Be -0.26 -0.86 -3.29", "Be 1.12 -0.08 3.27", "O 2.47 -2.38 0.57", "O -1.57 1.47 2.76", "O 2.54 2.39 0.57", "Be 1.12 -3.18 1.12", "O -3.03 -0.87 -1.65", "Be 2.47 -2.39 -1.08", "Be 2.52 2.35 -1.07", "Be -1.61 -0.07 3.33", "O 1.11 -3.15 -1.61", "O -2.92 2.26 0.57", "Be 1.13 1.50 -3.30", "O 2.48 -0.85 2.76", "Be -1.64 -3.27 1.12", "Be -2.93 2.26 -1.09", "O -2.96 -2.43 0.57", "O -1.61 -3.22 -1.62", "Be -1.58 1.49 -3.30", "O 1.12 -0.07 -3.79", "Be -2.95 -2.42 -1.09", "Be -0.22 2.26 3.29", "Be -0.22 3.85 1.10", "O 3.99 -0.07 0.57", "Be 3.93 -0.07 -1.07", "O -2.95 -0.87 2.77", "O -1.61 -0.06 -3.83", "O -0.22 3.82 -1.63", "Be -0.24 -2.46 3.36", "Be 2.49 -0.85 -3.31", "Be 3.85 1.50 1.09", "O 1.12 -3.18 2.77", "O -4.33 -0.07 0.57", "O 3.83 1.49 -1.61", "O -0.23 2.26 -3.81", "Be -4.32 -0.07 -1.09"]}, "warnings_in_any_run_including_those_set_aside": {"cutoff_below_recommended": "The cutoff of 420 eV is below the recommended 500 eV.", "changed_orbitals": "An atom's p, d or f electrons moved to other orbitals or atoms between two SCF runs.", "neb_electronic_states": "The barrier may be based on energies from two different electronic states.", "neb_end_point": "The first end point is at least 0.212 eV higher than another geometry on the same side of the energy maximum, so the barrier from this end point is underestimated."}, "run_times": ["a first look at one charge, with several r²SCAN relaxations side by side, in our DFT code (145 atoms): 321 s on 16 vCPUs (AMD EPYC).", "a stretch of the search, which is many r²SCAN relaxations and elastic bands, in our DFT code, 2 runs (145 to 433 atoms): 4,488 to 4,638 s each on 16 vCPUs (AMD EPYC).", "r²SCAN single point, in our DFT code, 2 runs (145 atoms): 21 s each on 16 vCPUs (AMD EPYC).", "r²SCAN single point, at the higher cutoff and on the finer mesh, in our DFT code, 6 runs (433 atoms): 70 to 86 s each on 16 vCPUs (AMD EPYC).", "relaxations in r²SCAN and then in HSE06, in our DFT code, 2 runs (145 atoms): 88 to 92 s each on 16 vCPUs (AMD EPYC).", "elastic bands in r²SCAN and then in HSE06, with their ends' relaxations, in our DFT code, 4 runs (145 atoms): 398 to 424 s each on 16 vCPUs (AMD EPYC).", "HSE06 single point, in our DFT code (145 atoms): 50 s on 16 vCPUs (AMD EPYC).", "r²SCAN single points that test a closed shell against spin-polarised states, in our DFT code, 3 runs (145 to 433 atoms): 41 to 197 s each on 16 vCPUs (AMD EPYC)."]}